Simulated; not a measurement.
{"formula": "MgCr2Te4", "space_group": "Fd-3m", "property": "magnetocrystalline anisotropy and orbital moments", "method": {"name": "r²SCAN with spin–orbit coupling, by second variation with a local stand-in for r²SCAN's exchange–correlation kernel in the spins' response", "program": "dft", "known_error": "We haven't tested its orbital moments against measurements."}, "notes": ["The crystal and its order are cubic, so to second order in the coupling no direction is favoured. The fourth-order constant that is left isn't calculated.", "Orbital moments are means over a site's atoms, within atomic spheres, in second variation, and positive where parallel to the atom's spin.", "The finest k-mesh has 64 points, with 210 empty bands and a smearing of 0.05 eV.", "The remaining notes are on the crystal's structure and ground state.", "Without a U, the gap in r²SCAN+rVV10 of a compound with moments on an open d shell can be several times too narrow.", "With spin–orbit coupling a gap in r²SCAN+rVV10 is usually too narrow, so it needn't be nearer the real one than the gap without.", "r²SCAN+rVV10 can choose the wrong magnetic order, or give one to a crystal that really has none."], "structure": {"origin_choice": 2, "cell": {"a": 11.572}, "sites": [["Mg", "8a", 0.125, 0.125, 0.125], ["Cr", "16d", 0.5, 0.5, 0.5], ["Te", "32e", 0.2626, 0.2626, 0.2626]], "relaxed_in": "r²SCAN+rVV10", "starting_structure": "a calculated one, made by putting other elements into a structure from the Materials Project or the Crystallography Open Database and relaxing it with the learned potential PET-OMat"}, "values": {"anisotropy_constant_MJ_per_m3": null, "spin_magnetisation_T": 0.36, "orbital_moments_μB": {"spins along a": {"Cr": 0.017, "Te": 0.008}}}, "ground_state": {"method": "r²SCAN+rVV10", "program": "dft", "energy_above_hull_meV_per_atom": 16, "magnetic_order": "ferromagnetic"}, "notes_on_the_results": {"notes": ["Spin–orbit coupling is added to the collinear state by second variation. In r²SCAN the spin moments within atomic spheres are Cr 3.17, Te −0.14 μB. Without spin–orbit coupling, and on a rough k-mesh, the gap is about 0.4 eV."]}, "run_times": {"this_property": ["r²SCAN single point with force-theorem magnetic anisotropy (14 atoms, 4×4×4 k-mesh, spin-polarised): 94 s on 4 vCPUs (AMD EPYC)."]}}